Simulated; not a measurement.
{"formula": "Ca5Ga6O14", "space_group": "Cmc2_1", "property": "refractive index and optical absorption", "method": {"name": "r²SCAN by independent particles, moved to HSE06's gap, without excitons, local fields, phonons or spin–orbit coupling", "program": "dft", "known_error": "In our tests on 54 crystals with direct gaps over 1.2 eV, it missed the refractive index measured below the gap by 3% on average, while Abbe numbers were about a quarter too high, and absorption near the edge was often only half the measured."}, "notes": ["The remaining notes are on the crystal's structure and ground state.", "The gap in r²SCAN is typically 20 to 30% too narrow, by our tests."], "structure": {"cell": {"a": 11.491, "b": 11.268, "c": 10.472}, "sites": [["Ca", "4a", 0, 0.0269, 0], ["Ca", "8b", 0.1427, 0.3161, 0.0453], ["Ca", "8b", 0.1586, 0.3998, 0.4974], ["Ga", "4a", 0, 0.1996, 0.3049], ["Ga", "4a", 0, 0.4997, 0.2799], ["Ga", "8b", 0.1437, 0.1453, 0.7371], ["Ga", "8b", 0.244, 0.097, 0.2688], ["O", "4a", 0, 0.1129, 0.6724], ["O", "4a", 0, 0.2005, 0.1314], ["O", "4a", 0, 0.3534, 0.3672], ["O", "4a", 0, 0.4883, 0.1082], ["O", "8b", 0.1253, 0.1245, 0.3795], ["O", "8b", 0.1263, 0.4342, 0.8665], ["O", "8b", 0.1608, 0.1494, 0.9097], ["O", "8b", 0.2138, 0.2781, 0.6626], ["O", "8b", 0.2345, 0.028, 0.654]], "relaxed_in": "r²SCAN", "starting_structure": "a calculated one from the Materials Project"}, "values": {"refractive_index_at_long_wavelengths": 1.75, "electronic_permittivity": 3.08, "refractive_index_at_589_nm": 1.78, "refractive_index_at_589_nm_by_polarisation": {"along a": 1.77, "along b": 1.77, "along c": 1.79}, "birefringence_at_long_wavelengths": 0.025, "birefringence_at_589_nm": 0.026, "abbe_number": 43, "onset_of_direct_absorption_at_1_per_μm_eV": 4.94, "onset_above_band_gap_eV": 0.03, "onset_of_direct_absorption_at_10_per_μm_eV": 5.77, "direct_absorption_at_589_nm_per_μm": 0, "efficiency_of_an_ideal_solar_cell_0.5_μm_thick_by_direct_absorption_percent": 0.0}, "ground_state": {"method": "r²SCAN", "program": "dft", "energy_above_hull_meV_per_atom": 2, "magnetic_order": "none"}, "notes_on_the_results": {"notes": ["Every transition is moved up by 1.08 eV, which makes the least direct gap 4.91 eV, as in HSE06. That is also its band gap.", "The transition across r²SCAN's least direct gap, at Γ, is allowed: its Kane energy 2|p|²/m is 3.6 eV, as a mean over polarisations (5.4 along a, 5.3 along b and 0.00 along c). That is summed over the 2 transitions within about 0.03 eV of the lowest.", "Some polarisation reaches 1 per μm at 4.92 eV, and at 5.16 eV all of them do, a spread of 0.24 eV. By axis, it is first reached at 4.93 eV along a, 4.92 eV along b and 5.16 eV along c.", "Up to 12 eV, the mean ε₂, smoothed, has a peak of 3.8 at 10.8 eV.", "The onsets share the error of HSE06's gap. In our tests on crystals other than halides to which it gave 4 to 6 eV, HSE06 missed 14 measured band gaps by 0.4 eV on average, nearly always too narrow, and 28 edges of absorption by as much, either way."]}, "run_times": {"this_property": ["HSE06 single point with band energies (50 atoms, 8 k-points, bands at 1 k-point): 3.5 min on 16 vCPUs (AMD EPYC).", "r²SCAN single point with independent-particle optics, 2 runs (50 atoms, 32 k-points): 29 s (1 k-point for the optics, 135 empty bands) and 8.6 min (196 empty bands) on 16 vCPUs (AMD EPYC).", "Together these used 3.3 vCPU-hours."]}}